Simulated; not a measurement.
{"title": "Selective deposition: MoO₂Cl₂ [dichlorodioxomolybdenum] on a layer of the inhibitor hexyne [3-hexyne] on bare Mo(110)", "layer": {"each_molecule_binds_by": "hexyne → C₆H₉* + ½ H₂", "molecules_in_the_full_cell": 5, "molecules_per_nm2": 3.3, "note": "The layer is taken as given here, whether or not it would form and last at a process's temperature."}, "notation": "A star marks what is bound to the surface, and an inhibitor's group is written as its formula in square brackets.", "series": [{"series": "Selective deposition: MoO₂Cl₂ [dichlorodioxomolybdenum] on a layer of hexyne [3-hexyne] on each surface", "what_changes": "the surface"}, {"series": "Selective deposition: each precursor on a layer of hexyne [3-hexyne] on bare Mo(110)", "what_changes": "the precursor"}, {"series": "Selective deposition: MoO₂Cl₂ [dichlorodioxomolybdenum] on a layer of each inhibitor on bare Mo(110)", "what_changes": "the inhibitor"}], "method": {"slab": "The slab was cut from the bulk crystal, with 4 atomic layers. The lowest 2 are held at the bulk's places. Its pattern was then repeated in a wider cell. Learned potentials proposed the layer's packing. For this record DFT relaxed all but the 44 held atoms of the slab's 163 (Mo₈₈C₃₀H₄₅), in a periodic cell of 12.96 by 13.34 Å at 117° (1.54 nm²) that is 27.5 Å high. Those atoms and that height are the full layer's.", "dft": "Plane-wave PAW DFT, with a cutoff of 540 eV (around which the plane waves fade out), a 2×2 mesh of k-points shifted from Γ by 0.5 and 0.5 of a step, Gaussian smearing of 0.2 eV and a dipole correction. Each gas is one molecule in a box, at the same cutoff. Structures were converged on r²SCAN+rVV10's own forces, to 0.05 eV/Å, or at worst 0.1, unless a doubt says otherwise, by our optimiser, in which a learned potential only chooses the next point. Each energy is then a single point with a search for lower electronic states, magnetic ones included. The values in optB88-vdW and rev-vdW-DF2 are such single points on r²SCAN+rVV10's structures, and not those methods' own minima or saddles.", "search": "The structures were proposed by the potential PET-MAD (PET-MAD-S 1.6, learned from r²SCAN without spin), with D3(BJ) added. For binding, the whole precursor was dropped on the layer from up to 32 starts, and the lowest were briefly annealed with the layer. A reaction's own start counts as bound too, unless the potential's way in to it has a hump that would hinder it. A lower start behind such a hump is noted, or listed as a reaction if it binds by over 1.8 eV. Each search's energies count from the lowest, in DFT, of a few forms of the layer alone, among them any lower one that it had itself made. These reactions were searched, unless a note says otherwise: the sort that is fastest on the clean face and up to two others, at the roomiest places that the layer leaves, and the likeliest of a few sorts of attack on the inhibitor. For each, the precursor was lowered into the layer from up to 32 starts, held with its bonds half made, and annealed. The lowest structures were climbed to saddles, or scanned along those bonds. Where the top was low, the precursor was also drawn back out by stages, to look for a higher point on its way in. DFT then converged the best path's top and its products, but didn't follow the path between them. A saddle has a negative curvature in DFT along the reacting bonds, and may have soft unstable motions besides. Where none was reached, the top is a structure that springs held, without the springs' energy, which can lie above or below the true saddle. Where the way in has a top too, the values are for the one whose free energy at 500 K is estimated to be higher, and each rate takes whichever is higher by its own method and temperature. A second learned potential also annealed some of the best structures, and its structure is used where DFT found that clearly lower. A lower pose or path, or another reaction altogether, may exist.", "warnings": "The optimiser's points go through the program's interface for dynamics, which can warn of a trajectory's energy whenever the search jumps to an unrelated structure. A real change of electronic state at a given structure shows against its single point, and is then listed as a doubt.", "states": "All of these are r²SCAN+rVV10's, unless a key names another method. An atom's number is its place in the cell, and a bonded neighbour is any atom within about 1.3 times the sum of the covalent radii, which at a saddle can be a mere contact. Energies count from the surface before the step, with any arriving gas far away. Atoms' moments are Hirshfeld's. The dipole is the whole cell's, and is positive where its positive end is on top. The room above a site is the mean distance to the inhibitors' nearest heavy atom from points 1.5, 3 and 4.5 Å above it, each counted up to 6 Å. Positions are those of the precursor and the atoms that hold it, with the vacuum along +z.", "rates": "Rates are by transition-state theory, from each named method's energies on r²SCAN+rVV10's structures, with a value for each temperature. The spread is the range of the methods' logarithms. rev-vdW-DF2 and optB88-vdW are close kin, so their agreement shows little. Gases are ideal, with their translation, rigid rotation, symmetry number and spin. Vibrations from the clean face are r²SCAN+rVV10's harmonic ones for the same sort of state without the inhibitor, so they leave out any entropy that crowding takes. Estimated vibrations come from a rule of ours, which turns a gas's rigid motions into soft vibrations and is fitted to calculated ones, so their prefactors are only typical ones. On 919 calculated states, most of them outside that fit, it misses the free energy's thermal part by 12% on average (about 13-fold in a rate at 280 °C), and by far more with bulky ligands, so it's shifted to match a like calculated state where there is one. Every site is taken to cover 0.2 nm², to match the calculated one, to ignore its neighbours and to trap each molecule that strikes it while it's empty. Desorption follows from that by detailed balance. “At once” marks a constant over kT/h, about 10¹³ s⁻¹, where this theory fails and no spread is given. A reaction's rate is how fast an unreacted site is converted for good, if that were its only reaction. A product can fall back until its by-product leaves, or until a further step uses it up, which is assumed to take a second. Only the time that a site spends unreacted is counted, so a rate can exceed that step's. The rate includes the wait for a molecule, so it can't exceed the collisions, and methods that all reach that limit may still differ on the barrier. Tunnelling, other conformers and a weakly bound molecule's free gliding are left out, so the spread isn't the whole error. These are single steps on an ideal face, and not rates of growth."}, "known_errors": ["This method's transition states missed our check against measurements: r²SCAN+rVV10 put 18 of 19, mostly of small molecules on silicon and metals, lower against the gas than experiments do, and was off by 0.38 eV on average (76% of their mean size, or 3.7 decades in a rate at 250 °C), and rev-vdW-DF2 by 0.30 eV (59%). A second check judged r²SCAN+rVV10's mean errors by pass marks that we fixed beforehand. Its measurements are mostly of small molecules, and its desorptions mostly of weakly bound ones, near 200 K. The 55 free-energy barriers to desorption from metals were 22% off, mostly too high, which passes, but is no better than guessing one value for all (rev-vdW-DF2 was 30% off, mostly too low, and misses). Without Au and Ag r²SCAN+rVV10's error is 32%, which would miss. The 31 on bare oxides and graphite were 18% off, which passes (rev-vdW-DF2 was 29% off, and misses). The 20 prefactors of desorption were 1.5 decades off, mostly too high, which only just passes, but is no better than guessing one value for all. The 16 free-energy barriers to a first reaction on metals were 26% off, mostly too low, which misses (rev-vdW-DF2 was 26% off, mostly too low, and misses). The 14 free-energy barriers to a layer's decomposition on metals were 51% off, mostly too high, which misses, and is no better than guessing one value for all (rev-vdW-DF2 was 50% off, and misses). The worst was four times too high, in a perfect layer that left its fragments no free site, and 3 more layers gave no value. The 10 chances that a precursor reacts at a collision were 4.2 decades off, too high in 8, which misses, and is no better than guessing one value for all (rev-vdW-DF2 was 4.0 decades off, too high in 8, and misses). About half of those references are our estimates from the dose that saturates a face, whereas the calculation is for its best site. The 12 chances that H₂ or CH₄ reacts at a collision with a metal were 1.6 decades off, too high in 12, which passes (rev-vdW-DF2 was 1.0 decades off, too high in 10, and passes). The 43 full layers' densities were 27% off, which misses. On metals the outcome was right for 42 of 43 molecules that react on heating, and 18 of 27 that leave whole, which misses. Another 5 of its slowest cases hadn't ended. No rate was checked for a precursor of Mo, Ru or Hf, on a native oxide, or for any precursor on a layer.", "The layer is one packing in a small periodic cell, on an ideal slab, and a missing molecule repeats in every cell. A real layer has a range of gaps, and boundaries and dirt, and can spread aside to make room. A co-reactant can also change it, as by hydrolysing a silane's remaining ligands. So these numbers don't say whether a real film grows. No barrier in a layer has been checked against a measurement.", "Forty cases on layers were searched again, from another seed and with twice the effort. In r²SCAN+rVV10, 76 bound states moved by 0.06 eV on average (5% of the binding), and three were lower by 0.2 to 0.9 eV. 126 reactions' tops moved by 0.15 eV (13% of their mean distance from the gas's level): 12 were lower by 0.2 to 1.3 eV, and 14 higher by 0.2 to 1.0. So the fastest rate at 250 °C moved over a hundredfold on 17 of 75 faces. Both searches share their potentials and their rules for sites, and can miss the same path.", "Outside the rates, energies are electronic ones, extrapolated to no smearing, with no zero-point, thermal or entropy terms and no spin–orbit coupling. They hold for this slab and coverage, and the slab's size wasn't varied for this case.", "These are calculated steps on ideal slabs, and no forecast of whether or where a film grows, even where the methods agree. A rule that we built on such steps called 22 of 50 published cases of selective deposition rightly (44%), where always saying “no selectivity” gets 25."], "on_the_full_layer": {"the_layer_alone": {"room_above_the_roomiest_site_Å": 2.3, "work_function_eV": 3.39, "dipole_e_Å": 1.23}, "binding": {"doubts": ["Some of these results are doubtful; see the notes after them."], "value": {"quantity": "adsorption energy of the whole precursor, which is negative where it binds", "eV": {"r²SCAN+rVV10": -0.68, "optB88-vdW": -0.74, "rev-vdW-DF2": -0.56}, "agreement": "The slab's 3 methods with dispersion agree on the sign, and span 0.18 eV, or 26% of r²SCAN+rVV10's value."}, "held_by": "the charge that it has traded with the surface, with no bond or hydrogen bond, going by distances", "shortest_distances_Å": {"its O to an inhibitor's H": 2.4}, "height_of_its_Mo_above_the_undisturbed_layer's_highest_heavy_atom_Å": 2.0, "bader_charge_of_the_bound_molecule_e": -0.43, "notes_on_the_results": {"doubts": ["The bound precursor is partly or wholly an ion, with no bond to the face or the layer. Such ions repel, so this binding holds only for about one to a cell, and doesn't show that they would fill the sites. No hybrid checked that transfer of charge, which semilocal functionals tend to overstate."]}}, "reactions": [{"sort": "scission of its Mo–Cl bond", "equation": "MoO₂Cl₂ → MoO₂Cl* + Cl*"}, {"sort": "scission of its Mo–O bond", "equation": "MoO₂Cl₂ → MoOCl₂* + O*"}], "not_searched": ["No attack on the inhibitor was searched, since none of the usual sorts suits it and this precursor."], "rates": {"celsius": [250, 400, 550], "gas_pressure_Pa": 10, "log10_collisions_with_a_site_per_second": [4.2, 4.2, 4.1], "the_whole_molecule": {"vibrations": "estimated", "entropy_of_adsorption_J_per_mol_K_at_400_C_and_1_bar": -163, "desorption": {"log10_prefactor_per_second_at_400_C": 16.4, "arrhenius_activation_energy_eV_at_400_C": {"r²SCAN+rVV10": 0.53, "optB88-vdW": 0.59}, "log10_rate_constant_per_second": {"r²SCAN+rVV10": [11.3, 12.4, 13.1], "rev-vdW-DF2": [12.4, "at once", "at once"], "optB88-vdW": [10.7, 12.0, 12.8], "spread": [1.7, null, null]}}, "log10_share_of_sites_taken_if_it_did_not_react": {"r²SCAN+rVV10": [-7.0, -8.3, -9.0], "rev-vdW-DF2": [-8.2, -9.2, -9.7], "optB88-vdW": [-6.5, -7.8, -8.7], "spread": [1.7, 1.4, 1.0]}}, "reactions": [{"equation": "MoO₂Cl₂ → MoO₂Cl* + Cl*"}, {"equation": "MoO₂Cl₂ → MoOCl₂* + O*"}]}}, "on_the_layer_with_one_molecule_missing": {"the_layer_alone": {"room_above_the_roomiest_site_Å": 2.9, "work_function_eV": 3.51, "dipole_e_Å": 1.14}, "binding": {"value": {"quantity": "adsorption energy of the whole precursor, which is negative where it binds", "eV": {"r²SCAN+rVV10": -4.7, "optB88-vdW": -4.1, "rev-vdW-DF2": -4.09}, "agreement": "The slab's 3 methods with dispersion agree on the sign, and span 0.61 eV, or 13% of r²SCAN+rVV10's value."}, "held_by": "bonding of its Mo to the face's Mo, bonding of its O to the face's Mo and bonding of its Cl to the face's Mo", "shortest_distances_Å": {"its Mo to the face's Mo": 2.53}, "height_of_its_Mo_above_the_undisturbed_layer's_highest_heavy_atom_Å": -1.8, "bader_charge_of_the_bound_molecule_e": -2.28}, "reactions": [{"sort": "scission of its Mo–Cl bond", "equation": "MoO₂Cl₂ → MoO₂Cl* + Cl*", "outcome": "DFT converged a saddle. On the way in between the inhibitors, the potential found no hump that lay above both its own top of the reaction and a level 1.1 eV under the gas.", "doubts": ["Some of these results are doubtful; see the notes after them."], "values": [{"quantity": "energy of the saddle, from the layer and the gas apart", "eV": {"r²SCAN+rVV10": -4.26, "optB88-vdW": -3.6, "rev-vdW-DF2": -3.62}, "agreement": "The slab's 3 methods with dispersion agree on the sign, and span 0.66 eV, or 15% of r²SCAN+rVV10's value."}, {"quantity": "barrier, from the bound precursor to the saddle", "eV": {"r²SCAN+rVV10": 0.44, "optB88-vdW": 0.49, "rev-vdW-DF2": 0.47}, "agreement": "The slab's 3 methods with dispersion span 0.05 eV, or 11% of r²SCAN+rVV10's value."}, {"quantity": "reaction energy with all the products on the surface, from the layer and the gas apart", "eV": {"r²SCAN+rVV10": -4.83, "optB88-vdW": -4.07, "rev-vdW-DF2": -4.15}, "agreement": "The slab's 3 methods with dispersion agree on the sign, and span 0.76 eV, or 16% of r²SCAN+rVV10's value."}], "states": [{"state": "the reaction's top", "energy_eV": -4.26, "lengths_Å": {"Mo149–Cl152": 2.94, "Mo149–Mo77": 2.71, "Cl152–Mo78": 3.02}, "height_of_its_Mo_above_the_undisturbed_layer's_highest_heavy_atom_Å": -1.9, "bonded_neighbours_Å": {"Mo77": "O150 2.27, Cl152 2.47, 11 Mo at 2.61 to 3.28", "Mo78": "C106 2.15, C107 2.20, 10 Mo at 2.60 to 3.13", "Mo149": "O150 2.05, O151 2.08, Cl153 2.42, Cl152 2.94, Mo76 2.51, Mo72 2.64, Mo77 2.71, Mo71 2.81", "Cl152": "Mo77 2.47, Mo149 2.94"}, "bader_charges_e": {"Mo77": 0.4, "Mo78": 0.38, "Mo149": 1.03, "Cl152": -0.63}, "work_function_eV": 3.61, "dipole_e_Å": 1.05}, {"state": "the products on the surface", "energy_eV": -4.83, "lengths_Å": {"Mo149–Cl152": 3.86, "Mo149–Mo77": 2.92, "Cl152–Mo78": 2.66}, "height_of_its_Mo_above_the_undisturbed_layer's_highest_heavy_atom_Å": -2.0, "bonded_neighbours_Å": {"Mo77": "O150 2.18, Cl152 2.44, 11 Mo at 2.68 to 3.27", "Mo78": "C106 2.17, C107 2.22, 10 Mo at 2.60 to 3.12, Cl152 2.66", "Mo149": "O151 2.07, O150 2.21, C135 2.42, Cl153 2.44, Mo71 2.49, Mo76 2.53, Mo72 2.58, Mo77 2.92", "Cl152": "Mo77 2.44, Mo82 2.56, Mo78 2.66"}, "bader_charges_e": {"Mo77": 0.44, "Mo78": 0.41, "Mo149": 0.95, "Cl152": -0.6}, "work_function_eV": 3.52, "dipole_e_Å": 1.12}], "positions_Å": {"the reaction's top": "Mo71 1.85 13.38 12.90; Mo72 1.58 10.66 12.72; Mo75 -0.30 15.58 12.70; Mo76 -0.84 13.00 12.46; Mo77 -1.15 10.30 12.72; Mo78 -1.53 7.72 12.59; Mo81 -3.43 12.40 12.66; Mo149 0.09 11.90 14.51; O150 -1.88 12.04 13.98; O151 0.11 13.93 14.04; Cl152 -1.51 9.49 15.03; Cl153 1.68 10.23 15.23"}, "notes_on_the_results": {"doubts": ["Its saddle wasn't followed down to the reactants and the products.", "Bonds that the equation doesn't show have changed in the products on the surface (Mo149–O150 parted), and its energy includes that."]}}], "not_searched": ["No further reaction was searched, since in the learned potential the precursor reacts freely with the face itself."], "note_on_the_rates": "The bound precursor hardly leaves at these temperatures, so its metal is taken up however slowly it then reacts.", "rates": {"celsius": [250, 400, 550], "gas_pressure_Pa": 10, "log10_collisions_with_a_site_per_second": [4.2, 4.2, 4.1], "the_whole_molecule": {"vibrations": "estimated", "entropy_of_adsorption_J_per_mol_K_at_400_C_and_1_bar": -196, "desorption": {"log10_prefactor_per_second_at_400_C": 18.2, "arrhenius_activation_energy_eV_at_400_C": {"r²SCAN+rVV10": 4.59, "rev-vdW-DF2": 3.98, "optB88-vdW": 3.98}, "log10_rate_constant_per_second": {"r²SCAN+rVV10": [-26.1, -16.2, -10.0], "rev-vdW-DF2": [-20.2, -11.6, -6.2], "optB88-vdW": [-20.2, -11.6, -6.2], "spread": [5.9, 4.6, 3.8]}}, "log10_share_of_sites_taken_if_it_did_not_react": {"r²SCAN+rVV10": [0.0, 0.0, 0.0], "rev-vdW-DF2": [0.0, 0.0, 0.0], "optB88-vdW": [0.0, 0.0, 0.0], "spread": [0.0, 0.0, 0.0]}}, "reactions": [{"equation": "MoO₂Cl₂ → MoO₂Cl* + Cl*", "note": "By r²SCAN+rVV10 at 250 °C its product mostly falls back, so its rate rests on the assumed further step, and would be higher if that is quicker, as when its parts move apart on the metal or one of them desorbs.", "vibrations": "from the clean face and estimated", "over_its_transition_state_from_the_bound_molecule": {"log10_prefactor_per_second_at_400_C": 13.2, "arrhenius_activation_energy_eV_at_400_C": {"r²SCAN+rVV10": 0.5, "rev-vdW-DF2": 0.53, "optB88-vdW": 0.55}, "log10_rate_constant_per_second": {"r²SCAN+rVV10": [8.4, 9.5, 10.2], "rev-vdW-DF2": [8.2, 9.3, 10.0], "optB88-vdW": [7.9, 9.1, 9.9], "spread": [0.5, 0.4, 0.3]}}, "log10_reverse_rate_constant_per_second": {"r²SCAN+rVV10": [7.2, 8.5, 9.4], "rev-vdW-DF2": [7.6, 8.8, 9.7], "optB88-vdW": [8.2, 9.3, 10.0], "spread": [1.0, 0.8, 0.6]}, "log10_rate_of_first_reaching_its_product_per_site_per_second": {"r²SCAN+rVV10": [4.2, 4.2, 4.1], "rev-vdW-DF2": [4.2, 4.2, 4.1], "optB88-vdW": [4.2, 4.2, 4.1], "spread": [0.0, 0.0, 0.0]}, "log10_rate_per_site_per_second": {"r²SCAN+rVV10": [1.2, 0.9, 0.8], "rev-vdW-DF2": [0.6, 0.4, 0.4], "optB88-vdW": [-0.3, -0.2, -0.2], "spread": [1.5, 1.1, 1.0]}}]}}, "run_times": ["annealing of the layer with the learned potential PET-MAD and D3(BJ), 2 runs (148 to 163 atoms): 433 to 744 s each on 16 vCPUs (AMD EPYC).", "search for the precursor's poses on the layer with the learned potential PET-MAD and D3(BJ), 2 runs (153 to 168 atoms): 742 to 936 s each on 16 vCPUs (AMD EPYC).", "search for the precursor's reaction in the layer with the learned potential PET-MAD and D3(BJ), 3 runs (153 to 168 atoms): 2,024 to 5,508 s each on 16 vCPUs (AMD EPYC, Intel Xeon).", "r²SCAN+rVV10 relaxation of a molecule in the DFT code, with the learned potential PET-MAD choosing the steps (5 atoms): 22 s on 8 vCPUs (AMD EPYC).", "r²SCAN+rVV10 single point of a molecule in the DFT code, with a search for lower electronic states (5 atoms): 33 s on 8 vCPUs (AMD EPYC).", "r²SCAN+rVV10 relaxation, with the learned potential PET-MAD choosing the steps, 11 runs (148 to 168 atoms): 95 to 1,112 s each on 16 vCPUs (AMD EPYC, Intel Xeon).", "anneals by molecular dynamics, and relaxations with a learned potential, and not DFT, 4 runs (153 to 168 atoms): 103 to 172 s each on one shared H100.", "r²SCAN+rVV10 single point, with a search for lower electronic states, 11 runs (148 to 168 atoms): 1,448 to 2,689 s each on 16 vCPUs (AMD EPYC).", "r²SCAN+rVV10 relaxation, with the learned potential PET-MAD choosing the steps (168 atoms): 693 s on 32 vCPUs (AMD EPYC).", "r²SCAN+rVV10 single point, with a search for lower electronic states, 4 runs (168 atoms): 376 to 770 s each on 32 vCPUs (AMD EPYC, Intel Xeon).", "r²SCAN+rVV10 held relaxation, with the learned potential PET-MAD choosing the steps, 2 runs (168 atoms): 503 to 690 s each on 16 vCPUs (AMD EPYC).", "r²SCAN+rVV10 held relaxation, with the learned potential PET-MAD choosing the steps, 2 runs (168 atoms): 614 to 1,293 s each on 32 vCPUs (AMD EPYC, Intel Xeon).", "r²SCAN+rVV10 search for a saddle in the DFT code, with the learned potential PET-MAD choosing the steps, 3 runs (153 to 168 atoms): 571 to 1,692 s each on 16 vCPUs (AMD EPYC, Intel Xeon).", "r²SCAN+rVV10 search for a saddle in the DFT code, with the learned potential PET-MAD choosing the steps (168 atoms): 3,369 s on 32 vCPUs (Intel Xeon).", "rev-vdW-DF2 single point, with a search for lower electronic states, 7 runs (148 to 168 atoms): 660 to 826 s each on 16 vCPUs (AMD EPYC).", "optB88-vdW single point, with a search for lower electronic states, 7 runs (148 to 168 atoms): 523 to 865 s each on 16 vCPUs (AMD EPYC, Intel Xeon).", "rev-vdW-DF2 single point of a molecule in the DFT code, with a search for lower electronic states (5 atoms): 16 s on 8 vCPUs (AMD EPYC).", "optB88-vdW single point of a molecule in the DFT code, with a search for lower electronic states (5 atoms): 15 s on 8 vCPUs (AMD EPYC).", "rev-vdW-DF2 single point, with a search for lower electronic states, 4 runs (168 atoms): 273 to 556 s each on 32 vCPUs (AMD EPYC, Intel Xeon).", "optB88-vdW single point, with a search for lower electronic states, 4 runs (168 atoms): 214 to 393 s each on 32 vCPUs (AMD EPYC, Intel Xeon)."]}